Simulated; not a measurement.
{"formula": "LaCuMgTe3", "space_group": "P2_1/m", "property": "effective masses", "method": {"name": "r²SCAN+rVV10 without spin–orbit coupling or phonons, as the bare bands' conductivity masses, averaged over each edge's carriers at 300 K", "program": "The DFT code and BoltzTraP2 26.3.1", "known_error": "In our tests against HSE06 with spin–orbit coupling, r²SCAN's mean masses were 8% off for the electrons of 12 semiconductors and 13% off for the holes of nine, which were mostly too light."}, "notes": ["A carrier's mass is the harmonic mean over directions.", "The distance to the next band is the least at one k-point, among the states within 0.1 eV of the edge.", "Spin–orbit coupling on its heavy atoms can change the masses markedly.", "Coordinates of k are in the reciprocal axes of the conventional cell.", "The remaining notes are on the crystal's structure and ground state.", "r²SCAN+rVV10 puts Cu's and Ag's filled d levels too high, so such a compound's gap is typically 0.6 to 1.1 eV too narrow, and can close.", "With spin–orbit coupling a gap in r²SCAN+rVV10 is usually too narrow, so it needn't be nearer the real one than the gap without."], "structure": {"cell": {"a": 8.638, "b": 4.252, "c": 9.331, "beta": 102.18}, "sites": [["La", "2e", 0.1776, 0.25, 0.2485], ["Cu", "2e", 0.0659, 0.25, 0.569], ["Mg", "2e", 0.6574, 0.25, 0.1527], ["Te", "2e", 0.1039, 0.25, 0.8621], ["Te", "2e", 0.5749, 0.25, 0.8388], ["Te", "2e", 0.7589, 0.25, 0.4748]], "relaxed_in": "r²SCAN+rVV10", "starting_structure": "a calculated one from the Alexandria database"}, "values": {"electron_mass_mₑ": 0.44, "electron_masses_by_direction_mₑ": {"at 4° from a": 0.28, "along b": 0.42, "at 4° from the normal to the ab plane": 1.1}, "electron_density_of_states_mass_mₑ": 0.5, "effective_density_of_conduction_states_at_300_K_per_cm3": 8.8e+18, "conduction_bottom_at": "zone-boundary point k = (0, 0, 0.5)", "distance_to_the_next_conduction_band_eV": 0.37, "hole_mass_mₑ": 0.68, "hole_masses_by_direction_mₑ": {"along b": 0.27, "at 2° from the normal to the bc plane": 1.8, "at 2° from c": 5.1}, "hole_density_of_states_mass_mₑ": 1.2, "effective_density_of_valence_states_at_300_K_per_cm3": 3.1e+19, "valence_top_at": "Γ", "distance_to_the_next_valence_band_eV": 0.2}, "ground_state": {"method": "r²SCAN+rVV10", "program": "dft", "energy_above_hull_meV_per_atom": 29, "magnetic_order": "none"}, "run_times": {"this_property": ["r²SCAN+rVV10 single point with band energies, 6 runs (12 atoms, 72 k-points): from 13 s (bands at 48 k-points) to 30 s (bands at 253 k-points) on 16 vCPUs (AMD EPYC), summing to 2.2 min.", "BoltzTraP2, band interpolation and Boltzmann transport (12 atoms, 5 bands, 669 irreducible k-points): 21 s on 4 vCPUs (Intel Xeon).", "Together these used 37 vCPU-minutes."]}}